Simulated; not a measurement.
{"formula": "Zr2NiRuSb2", "space_group": "I-42d", "property": "electronic permittivity and Born charges", "method": {"name": "HSE06 perturbation theory, with the ions held, on the structure from r²SCAN", "program": "dft", "known_error": "In our tests of HSE06 on 19 crystals without moments, the electronic permittivity was typically 2% from the measured one, and at worst 35% too low."}, "notes": ["The structure's stability wasn't tested in HSE06.", "The values leave out spin–orbit coupling."], "caution": "Some of these results are doubtful; see the notes after them.", "structure": {"cell": {"a": 6.215, "c": 12.415}, "sites": [["Zr", "8d", 0.2473, 0.25, 0.125], ["Ni", "4a", 0, 0, 0], ["Ru", "4b", 0, 0, 0.5], ["Sb", "8d", 0.7535, 0.25, 0.125]], "relaxed_in": "r²SCAN", "starting_structure": "a calculated one from the Open Quantum Materials Database"}, "values": {"electronic_permittivity": null, "refractive_index": null, "principal_refractive_indices": null, "birefringence": null, "reflectance_below_the_gap": null, "electronic_polarisability_Å3_per_formula_unit": null, "electronic_permittivity_tensor": null, "born_charges_e": null}, "ground_state": {"method": "r²SCAN", "program": "dft", "energy_above_hull_meV_per_atom": 0, "magnetic_order": "none"}, "notes_on_the_results": {"notes": ["Those differ slightly, which adds to the error of any difference between the runs, and can by itself fail a check.", "The numbers that follow are only as calculated, and are too unsure to count as results. The response to a field didn't converge with the k-points of our usual mesh, and no finer one was run.", "Electronic permittivity ε∞, with the ions held: 15.52 in the plane of a and b and 15.66 along c, with a mean of 15.57. Well below the gap and above the vibrations, the mean gives a refractive index of 3.946, and the birefringence is 0.017, with the higher index for a field along c.", "Born charges in e, as means over directions: Zr +3.23 (principal values +2.97, +3.05 and +3.68), Ni −3.19, Ru −6.47, Sb +1.59 (principal values +1.35, +1.67 and +1.76).", "Where the gap without exact exchange is narrow or closed, as it is here, HSE06's electronic permittivity can be far off.", "The remaining notes are on the crystal's structure and ground state.", "Without spin–orbit coupling, a narrow gap in r²SCAN of a compound of Sb, Te, Hg or Tl can be too wide as well as too narrow."]}, "run_times": {"this_property": ["HSE06 single point (12 atoms, 32 k-points): 26 s on 16 vCPUs (Intel Xeon).", "HSE06 DFPT permittivity and Born charges with their ground state (12 atoms, 32 k-points): 16 min on 16 vCPUs (Intel Xeon).", "r²SCAN DFPT permittivity and Born charges with their ground state (12 atoms, 32 k-points): 9.7 min on 4 vCPUs (Intel Xeon).", "r²SCAN DFPT permittivity and Born charges with their ground state (12 atoms, 5×5×5 k-mesh, further k-points of its own for the field's response): 24 s on 16 vCPUs (AMD EPYC).", "Together these used 5.1 vCPU-hours."]}}